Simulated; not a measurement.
{"formula": "SnS2", "space_group": "P-3m1", "property": "point defect", "of": {"defect": "Sn on S's site"}, "method": {"name": "HSE06 supercell at one k-point, with the atoms held where r²SCAN+rVV10 left them after a search in PBEsol, and corrected for its size", "program": "VASP 6.6.1, with our DFT code for the band gap and the permittivities, and pydefect 0.10.1 for the correction", "known_error": "This sort of defect wasn't checked systematically, but donors' levels deeper than 0.1 eV were 0.3 eV from measured ones on average, and anion vacancies' 0.5 eV."}, "notes": ["Charges from +4 to −2 were calculated, in a supercell of 54 atoms whose images lie 11.0 Å apart. There, at one mean-value k-point, away from Γ, VASP relaxed 19 defect structures with PBEsol, and then, with r²SCAN+rVV10, the best at each charge that the defect held. A relaxation stops, often at its first step in the second functional, once it is predicted to gain under 4 meV more in the first or 8 meV in the second, and that gain is counted. One that runs out of steps may have up to 50 meV left. The size correction (after Kumagai and Oba) uses a static permittivity of 5.6 to 17.0 by axis.", "VASP then ran HSE06 on seven of the defect's structures and on the perfect cell, with the atoms held. Those are the states that were stable in r²SCAN or might become so, and the hybrid hasn't tested any other charge. The valence-band top is the perfect cell's highest level, moved by r²SCAN's step from its k-point to the true top, and the gap of 2.3 eV is HSE06's by our DFT code. These values leave out spin–orbit coupling, which hardly changes the ground state's gap.", "The remaining notes are on the crystal's structure and ground state.", "The gap in r²SCAN+rVV10 is typically 20 to 30% too narrow, by our tests."], "caution": "Some of these results are doubtful; see the notes after them.", "structure": {"cell": {"a": 3.661, "c": 5.965}, "sites": [["Sn", "1a", 0, 0, 0], ["S", "2d", "1/3", "2/3", 0.2455]], "relaxed_in": "r²SCAN+rVV10", "starting_structure": "a measured one from the Crystallography Open Database"}, "values": {"host_band_gap_eV": 2.32, "stable_charges": [4, 2, 0], "further_charges_may_be_stable": true, "transition_levels": [{"charges": "+4/+2", "above_valence_band_eV": 1.5, "below_conduction_band_eV": 0.81}, {"charges": "+2/0", "above_valence_band_eV": 1.83, "below_conduction_band_eV": 0.49}]}, "ground_state": {"method": "r²SCAN+rVV10", "program": "our DFT code", "energy_above_hull_meV_per_atom": 0, "magnetic_order": "none"}, "notes_on_the_results": {"notes": ["As the Fermi level rises through the gap, the defect's charge goes from +4 to +2, then 0. (+4/+2) lies 1.50 eV above the valence-band top and 0.81 eV below the conduction-band bottom. It takes more than one electron at once, but there the charge +3 lies 0.08 eV higher, so near that a negative U isn't shown. (+2/0) lies 1.83 eV above the valence-band top and 0.49 eV below the conduction-band bottom. It takes more than one electron at once (negative U), and there the charge +1 lies 0.14 eV higher. No negative state was found to be stable in the gap (though the crossing (0/−2) lies only 0.02 eV inside the conduction band).", "Counting from the valence-band top, the study from r²SCAN+rVV10's energies, in the same gap, has (+4/+2) at 1.47 eV; (+2/0) at 1.76 eV; (0/−1) at 2.27 eV; (−1/−2) at 2.28 eV.", "At a charge of 0, it has 3 S at 2.71 to 3.00 Å and 2 Sn at 3.01 Å, where S had 3 Sn at 2.57 Å (of which 1 Sn is now 3.77 Å away), and lies 1.0 Å off the site. At a charge of +2, it has 3 S at 2.67 to 2.81 Å and 1 Sn at 3.23 Å, where S had 3 Sn at 2.57 Å (of which 2 Sn are now 3.77 to 3.85 Å away), and lies 1.3 Å off the site. At a charge of +4, it has 3 S at 2.59 Å, where S had 3 Sn at 2.57 Å (of which 3 Sn are now 3.83 Å away), and lies 1.4 Å off the site.", "Not every starting structure settled in the search for a distortion that traps an electron at a charge of +2, so a lower state at a charge of +1 may have been missed.", "No charge more positive than +4 was calculated, though it may reach one, so a level may be missing. Only the nearest neighbours are listed, so longer bonds may be left out."]}, "run_times": {"this_property": ["Our DFT code, r²SCAN single point, 2 runs (3 atoms): 3 s (196 k-points) and 4 s (700 k-points) on 4 vCPUs.", "Our DFT code, r²SCAN single point with band energies, 4 runs (3 atoms): from 3 s (196 k-points, bands at 32 k-points) to 7 s (288 k-points, bands at 4 k-points) on 4 vCPUs, summing to 18 s.", "Our DFT code, HSE06 single point with band energies (3 atoms, 196 k-points, bands at 3 k-points): 13 s on 16 vCPUs (AMD EPYC).", "Our DFT code, r²SCAN DFPT Γ-point phonons, permittivity and Born charges with their ground state (3 atoms, 243 k-points, further k-points of its own for the field's response): 20 s on 4 vCPUs (AMD EPYC).", "pydefect, finite-size charge corrections, 28 runs: 2 to 3 s each on 4 vCPUs, summing to 72 s.", "Its runs, timed or not, include those on the perfect crystal, and the semilocal search for the defect's structures."]}}